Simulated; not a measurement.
{"material": "amorphous Hf₆₁Al₂₄Ti₁₀La₅ oxide", "family": "amorphous high-κ oxides", "design": {"base": "Hf", "second": "Al", "second_percent": 24, "third": "Ti", "third_percent": 10, "fourth": "La", "fourth_percent": 5, "nitrogen": 0}, "nominal_atomic_percent": {"Al": 8.41, "Hf": 21.37, "La": 1.75, "O": 64.97, "Ti": 3.5}, "method": "One cell of this glass, which learned potentials quenched from the melt and DFT then relaxed. One cell's values scatter about the glass's. Springs kept the hot anions from pairing. So fast a quench leaves more disorder than a real glass has, and the composition may really crystallise or unmix. VASP then calculated the cells in r²SCAN+rVV10 at one k-point, without spin. A cell counts as relaxed if no force is over 0.15 eV/Å. A learned potential proposes how the ions follow a strain or a field, and directions in which it slides are pinned. That can leave one cell's modulus a fifth too high. The moduli are Voigt's averages, an upper bound. Neighbours are counted within 1.32 times the cation's usual distance to its three nearest anions, and their means are over the cations. The mean bond length averages each kind of bond's median. The formation energy is from the elements' crystals and molecules, whose runs had their own cutoff and k-meshes, with no correction. The electrons' responses are plain r²SCAN's. The spectrum is of independent electrons on a finer mesh, with the empty bands raised by HSE06's shift. Tauc's line is fitted where α is 30,000 to 200,000 per cm, and no gap is given where it ends well below the cells' lowest transitions. The index is at 633 nm, from ε∞ in a finite field, with that spectrum's dispersion.", "check_against_measurements": {"summary": "Against measurements on dense films and bulk glasses of oxides and oxynitrides, this method's mean error, and its root-mean-square error in a change, were: density 1% low and 5% (45 cases); Young's modulus 18% low and 21% (29 cases); index 1% high and 3% (34 cases); dielectric constant κ 3% low and 37% (76 cases); Tauc gap 13% low and 23% (31 cases, and 1 with no value). Over amorphous materials of all sorts, they were 1% high and 2% for 50 bond lengths, and 1% high and 13% for 53 coordination numbers. No formation energy or thermal conductivity was compared.", "properties": {"density": {"bar": "met", "least_change_taken_as_resolved": "12%"}, "Young's modulus": {"bar": "missed, with an error in a change of 21% (23% among films), against a bar of 11% and 64% for predicting no change", "least_change_taken_as_resolved": "26%"}, "refractive index": {"bar": "missed, with an error in a change of 4.1% among films, against a bar of 3.5% and 19% for predicting no change", "least_change_taken_as_resolved": "7%"}, "dielectric constant κ": {"bar": "missed, with an error in a change of 37% (45% among films), against a bar of 15% and 90% for predicting no change", "least_change_taken_as_resolved": "57%"}, "Tauc gap": {"bar": "missed, with an error in a change of 23%, against a bar of 9% and 39% for predicting no change", "least_change_taken_as_resolved": "26%"}, "mean bond length": {"bar": "missed, with an error in a change of 2.7% among films, against a bar of 2% and 22% for predicting no change", "least_change_taken_as_resolved": "4%"}, "mean coordination number": {"bar": "missed, with an error in a change of 13% (15% among films), against a bar of 10% and 69% for predicting no change", "least_change_taken_as_resolved": "17%"}}}, "atoms_in_the_cell": {"Al": 8, "Hf": 21, "La": 2, "O": 65, "Ti": 4}, "density_g_per_cm3": 7.429, "youngs_modulus_gpa": 140.06, "mean_coordination": 6.057, "mean_bond_length_angstrom": 2.065, "formation_energy_ev_per_atom": -3.566, "static_dielectric_constant": 19.708, "refractive_index": 2.032, "tauc_gap_ev": 4.579, "bulk_modulus_gpa": 118.309, "shear_modulus_gpa": 53.758, "electronic_dielectric_constant": 4.007, "hse06_gap_between_levels_at_gamma_ev": 4.721, "failures": [], "structure_from_the_learned_potential": {"cubic_cell_side_angstrom": 10.714, "positions_angstrom": {"Al": [[4.248, 7.464, 4.013], [10.504, 6.037, 7.054], [6.461, 6.53, 5.595], [8.34, 5.549, 2.811], [5.257, 9.168, 9.148], [2.309, 0.716, 6.133], [1.67, 1.489, 2.193], [2.949, 9.703, 3.497]], "Hf": [[1.488, 7.526, 8.99], [9.63, 2.341, 9.623], [9.386, 1.019, 1.803], [1.708, 0.474, 9.117], [1.779, 3.55, 7.539], [4.069, 6.46, 7.447], [5.701, 9.823, 5.769], [0.374, 9.006, 0.843], [7.589, 7.605, 8.173], [6.246, 3.615, 5.619], [1.315, 8.461, 5.833], [5.169, 4.812, 2.674], [10.403, 3.105, 5.024], [5.595, 1.439, 2.691], [3.717, 10.237, 0.692], [3.441, 3.137, 0.122], [8.638, 10.193, 9.812], [9.542, 5.991, 10.033], [0.348, 4.193, 2.176], [9.625, 10.476, 6.806], [3.239, 6.907, 0.79]], "La": [[6.572, 4.134, 10.28], [6.741, 8.065, 1.242]], "O": [[1.918, 10.256, 4.806], [0.481, 5.689, 8.796], [5.704, 2.375, 7.025], [8.766, 9.174, 8.056], [2.139, 3.154, 1.729], [3.262, 0.657, 2.655], [9.64, 5.498, 1.277], [8.866, 6.167, 7.761], [2.676, 8.914, 1.842], [5.233, 2.999, 1.449], [7.33, 7.895, 6.161], [0.24, 7.805, 7.458], [10.67, 4.24, 6.693], [3.269, 6.581, 9.375], [8.042, 2.898, 5.262], [2.754, 7.973, 7.258], [8.223, 1.294, 0.056], [0.642, 2.222, 8.713], [4.962, 2.367, 9.575], [10.595, 0.112, 10.026], [5.536, 10.606, 1.406], [9.781, 1.217, 5.455], [5.926, 5.306, 6.799], [3.867, 5.597, 4.13], [0.08, 8.282, 2.726], [8.706, 4.073, 9.546], [4.042, 0.181, 6.247], [1.079, 10.436, 7.21], [6.762, 5.401, 4.274], [0.672, 6.496, 5.434], [4.573, 8.404, 0.063], [7.621, 1.754, 2.741], [4.153, 5.073, 0.801], [10.077, 8.998, 5.345], [3.999, 10.467, 9.339], [2.912, 5.003, 6.763], [5.87, 10.269, 7.785], [1.86, 9.322, 10.011], [8.216, 7.35, 3.1], [8.887, 10.491, 3.459], [6.917, 9.123, 9.893], [2.914, 1.657, 7.817], [4.647, 9.256, 3.944], [9.506, 4.467, 3.59], [2.556, 1.201, 0.177], [2.575, 3.925, 9.366], [10.26, 2.74, 0.805], [7.517, 6.461, 10.045], [5.532, 7.634, 8.295], [1.777, 5.833, 2.355], [7.748, 10.45, 5.877], [6.943, 5.168, 1.731], [2.524, 7.832, 4.248], [0.615, 0.121, 1.805], [9.875, 8.032, 10.109], [1.238, 4.18, 4.141], [4.938, 7.463, 5.649], [1.501, 2.278, 5.865], [1.305, 7.126, 0.307], [4.854, 7.004, 2.373], [8.995, 9.713, 1.103], [0.129, 2.17, 3.123], [8.858, 0.985, 8.277], [6.077, 0.734, 4.531], [5.203, 3.186, 3.975]], "Ti": [[4.778, 1.2, 8.028], [9.404, 8.711, 3.657], [1.994, 5.798, 4.163], [8.005, 1.057, 4.612]]}}, "structure_relaxed_by_dft": {"cubic_cell_side_angstrom": 10.695, "positions_angstrom": {"Al": [[4.247, 7.431, 4.01], [10.486, 6.039, 7.034], [6.425, 6.51, 5.617], [8.38, 5.544, 2.736], [5.237, 9.161, 9.139], [2.319, 0.723, 6.12], [1.666, 1.484, 2.183], [2.951, 9.661, 3.494]], "Hf": [[1.486, 7.537, 8.976], [9.628, 2.342, 9.605], [9.365, 1.023, 1.801], [1.708, 0.489, 9.094], [1.772, 3.553, 7.507], [4.051, 6.442, 7.46], [5.712, 9.763, 5.766], [0.362, 8.987, 0.847], [7.565, 7.616, 8.175], [6.232, 3.622, 5.603], [1.325, 8.458, 5.826], [5.163, 4.783, 2.679], [10.36, 3.1, 5.013], [5.565, 1.407, 2.697], [3.687, 10.212, 0.689], [3.448, 3.134, 0.118], [8.616, 10.196, 9.785], [9.528, 5.99, 9.989], [0.373, 4.188, 2.173], [9.615, 10.466, 6.792], [3.215, 6.879, 0.807]], "La": [[6.58, 4.087, 10.283], [6.711, 8.073, 1.253]], "O": [[1.927, 10.243, 4.795], [0.493, 5.689, 8.768], [5.699, 2.362, 7.002], [8.761, 9.169, 8.042], [2.143, 3.148, 1.732], [3.266, 0.64, 2.642], [9.636, 5.493, 1.268], [8.855, 6.178, 7.766], [2.661, 8.879, 1.842], [5.22, 2.974, 1.455], [7.289, 7.898, 6.153], [0.237, 7.807, 7.44], [10.636, 4.244, 6.677], [3.258, 6.564, 9.374], [8.024, 2.893, 5.256], [2.75, 7.969, 7.256], [8.206, 1.323, 0.059], [0.658, 2.235, 8.693], [4.954, 2.372, 9.557], [10.579, 0.129, 9.995], [5.527, 10.571, 1.389], [9.761, 1.2, 5.417], [5.892, 5.296, 6.836], [3.871, 5.577, 4.132], [0.075, 8.271, 2.731], [8.715, 4.078, 9.528], [4.045, 0.155, 6.256], [1.086, 10.417, 7.192], [6.695, 5.38, 4.299], [0.665, 6.5, 5.417], [4.551, 8.392, 0.057], [7.6, 1.741, 2.742], [4.156, 5.051, 0.791], [10.075, 8.997, 5.34], [3.99, 10.461, 9.317], [2.861, 5.034, 6.702], [5.884, 10.257, 7.779], [1.862, 9.321, 10.004], [8.201, 7.32, 3.092], [8.859, 10.45, 3.449], [6.903, 9.109, 9.87], [2.909, 1.662, 7.774], [4.664, 9.221, 3.926], [9.487, 4.458, 3.577], [2.542, 1.207, 0.182], [2.597, 3.918, 9.322], [10.263, 2.735, 0.805], [7.506, 6.469, 10.04], [5.508, 7.637, 8.277], [1.804, 5.818, 2.357], [7.74, 10.42, 5.876], [6.942, 5.129, 1.742], [2.531, 7.823, 4.239], [0.611, 0.121, 1.794], [9.866, 8.032, 10.073], [1.222, 4.177, 4.131], [4.908, 7.45, 5.658], [1.488, 2.277, 5.844], [1.284, 7.113, 0.31], [4.837, 6.975, 2.364], [8.982, 9.713, 1.087], [0.132, 2.164, 3.117], [8.847, 1.003, 8.254], [6.063, 0.692, 4.521], [5.182, 3.149, 3.979]], "Ti": [[4.774, 1.183, 7.992], [9.383, 8.686, 3.674], [2.001, 5.776, 4.185], [7.98, 1.046, 4.604]]}}, "run_times": ["melt and quench on the learned potential PET-MAD-S 1.6 (with VASP's single points, to correct its pressure), 6 runs (97 to 100 atoms): 6,527 to 8,247 s each on 4 vCPUs (AMD EPYC).", "r²SCAN+rVV10 relaxation in VASP, 6 runs (97 to 100 atoms): 315 to 2,841 s each on 16 vCPUs (AMD EPYC, Intel Xeon).", "r²SCAN response to a field in VASP, 4 runs (97 to 100 atoms): 1,223 to 2,895 s each on 16 vCPUs (AMD EPYC, Intel Xeon).", "r²SCAN+rVV10 force constants in VASP, 4 runs (97 to 100 atoms): 712 to 1,027 s each on 16 vCPUs (AMD EPYC, Intel Xeon).", "r²SCAN+rVV10 elastic constants in VASP, 6 runs (97 to 100 atoms): 1,175 to 1,770 s each on 16 vCPUs (AMD EPYC, Intel Xeon).", "HSE06 levels in VASP, 4 runs (97 to 100 atoms): 216 to 404 s each on 16 vCPUs (AMD EPYC, Intel Xeon).", "r²SCAN optical spectrum in VASP, 4 runs (97 to 100 atoms): 518 to 1,348 s each on 16 vCPUs (AMD EPYC, Intel Xeon)."]}